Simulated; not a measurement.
{"property": "hyperfine couplings of a paramagnetic defect, as ESR and ENDOR would see them", "host": "rutile TiO₂", "formula": "TiO2", "defect": "a vacancy of O next to a vacancy of Ti", "symbol": "v_O–v_Ti", "charge": -1, "spin_S": "1/2", "method": "Every coupling is calculated by DFT, and not measured, in the plane-wave PAW program VASP 6.6.1 (a patched build), with the tensors as in Szász, Hornos, Marsman and Gali (Phys. Rev. B 88, 075202). Each is under its method's name: the screened hybrid HSE06; DD-PBE0, an unscreened hybrid with a share of 1/ε∞ = 0.143 of exact exchange (with ε∞ from r²SCAN in our DFT code); the meta-GGA r²SCAN; or the GGA PBEsol. With less exact exchange a trapped carrier tends to spread further. The cell has 144 sites, on r²SCAN's lattice from our DFT code, with the Γ point alone, a cutoff of 400 eV and the PAW files O and Ti_sv. The starting structure and the spin came from an earlier search over sites, shapes and spins, in r²SCAN and HSE06 in our DFT code. HSE06 relaxed it at that spin, aiming at forces under 0.05 eV/Å. Each method was then made self-consistent at that one structure and spin, from HSE06's orbitals. The contact term includes VASP's perturbative term for the core's polarisation at O and Ti, which VASP finds with a GGA's potential in every method. The calculation is scalar-relativistic, with no spin–orbit coupling, and so has no g shift and no orbital term. It has no vibrations either. Nuclear spins, moments and abundances are from EasySpin's table, after Stone (IAEA INDC(NDS)-0658 and 0650).", "lab_check": "For nuclei other than transition-metal guests' own, the method passed its check against 73 measured couplings of 45 centres: HSE06's median error in a coupling's size was 7%, with 65 within 30%. DD-PBE0's was 7%, r²SCAN's 10% and PBEsol's 19%. HSE06's median error in 16 measured quadrupole couplings' sizes was 8%, and 58 of 71 centres had the point group of their source's model. Signs weren't checked, and many of the measured values were read from abstracts or from others' tables. Another 8 measured centres have no finished calculation.", "known_error": "In tests in HSE06 on a few centres, the largest coupling of the atom with the most spin changed by up to 7% in a cell twice as large (5 centres, in SiC, AlN, Si₃N₄ and HfO₂), by up to 3% with a higher cutoff and finer grids (9 centres), and by under 1% when relaxed further (10). In the first two of those tests, weaker couplings changed by up to 11% and 6%. All of those were at the Γ point. For five more centres in smaller cells of InGaZnO₄, In₂O₃ and ZnO, three of them at a mean-value point, the higher cutoff and finer grids changed none by over 4%. In narrower gaps the spin reaches further, and the errors are larger: for Se⁺ in Si, in PBEsol, 512 sites on a mesh changed the nearest Si's coupling by about 20%, and a weaker one by over a factor of two. Each PAW file was tested on a few small radicals or free ions, against all-electron X2C in PySCF in the same functional, with the coupling's operator by our own code. Each isotope below has VASP's error in a for the worst test with s-like spin, and for the worst with pure p or d spin, whose a comes from polarisation alone, where there was such a test. Those errors are percentages of the all-electron HSE06 value, and a positive one lies on the side away from zero. With p or d spin, much of r²SCAN's and PBEsol's difference from HSE06 in a is this error in the core's treatment, so b and the atoms' spins compare the functionals more fairly. The field gradients weren't tested in that way. Quadrupole couplings of B, Zn, Ga, Ge and In may be somewhat off. Searching 61 defects again, with three times the random moves, found a lower state at 7 of their 183 stable charges (4%).", "definitions": "Couplings are for H = S·A·I, with the state's whole spin S, and include the sign of the isotope's magnetic moment. The isotropic part a is the contact term. The axial part b is half of the dipolar principal value of largest size, so an axial tensor has a + 2b along its axis and a − b across it. At g = 2, 28.0 MHz splits a line by 1 mT. Vzz is the electric field gradient's principal value of largest size, and η is |Vxx − Vyy|/|Vzz|. In the methods other than HSE06, b and Vzz are from the principal values whose axes lie nearest to HSE06's. An atom's spin is the net spin, in electrons, of all the space that is nearer to it than to any other atom, so a vacancy's is shared among its neighbours. The parts by angular momentum are those within its PAW sphere, which misses much of a diffuse orbital and can take in some of a neighbour's. Places are in Å from the defect's middle. They and the axes are in the Cartesian frame of the primitive cell below. A small v is a vacancy.", "notes": ["In the search this charge was never the lowest, at any Fermi level in the gap, so it would be seen only out of equilibrium, as after light or irradiation."], "structure_in_HSE06": {"in_words": "A 6-fold site of Ti is empty. A 3-fold site of O is empty. The two empty sites are 1.98 Å apart.", "atoms_as_element_x_y_z_spin": ["O -2.15 2.13 0.01 0.01", "O 0.30 1.63 -1.63 0.00", "O -1.62 -0.30 -1.63 0.00", "O 0.29 1.64 1.63 0.02", "O -1.56 -0.42 1.69 0.87", "Ti 1.76 -1.73 1.67 0.00", "Ti 1.75 -1.75 -1.67 0.00", "O 2.36 -2.35 0.00 0.00", "O 0.20 -2.94 1.46 0.00"]}, "spin_on_all_atoms_by_element": {"HSE06": {"O": 1.06, "Ti": -0.07}, "DD-PBE0": {"O": 1.07, "Ti": -0.07}, "r²SCAN": {"O": 1.08, "Ti": -0.08}, "PBEsol": {"O": 1.08, "Ti": -0.09}}, "isotopes": {"¹⁷O": {"I": "5/2", "γ/2π_MHz/T": -5.774, "Q_barn": -0.0256, "natural_abundance_percent": 0.038, "tests_on_radicals": {"with s-like spin": {"all_electron_a_in_HSE06_MHz": -275, "VASP's_error_percent": {"HSE06": 3, "r²SCAN": 15, "PBEsol": 6}}, "with pure p spin": {"all_electron_a_in_HSE06_MHz": -58.8, "VASP's_error_percent": {"HSE06": 5, "r²SCAN": 69, "PBEsol": 19}}, "VASP's_error_in_b_in_HSE06_percent": 2}}, "⁴⁷Ti": {"I": "5/2", "γ/2π_MHz/T": -2.404, "Q_barn": 0.302, "natural_abundance_percent": 7.44, "tests_on_radicals": {"with pure d spin": {"all_electron_a_in_HSE06_MHz": 54.8, "VASP's_error_percent": {"HSE06": 21, "r²SCAN": -7}}, "with s-like spin": {"all_electron_a_in_HSE06_MHz": -40.1, "VASP's_error_percent": {"HSE06": -18, "r²SCAN": 28, "PBEsol": -20}}, "VASP's_error_in_b_in_HSE06_percent": 6}}}, "about_the_shells": "No symmetry was imposed on the runs. The approximate point group has those of the crystal's operations that keep the nearby atoms within 0.07 Å (0.2 Å in a flexible network, if its bonds match), and the main spins and their couplings within 15%, in HSE06 or on a mesh if one was run. Spins and tensors are averaged over it, since the supercell and its k-point often have less symmetry than the defect. Where they split like nuclei by more than that, the group found is too low. A shell is the nuclei of one element that lie about as far from the defect's middle and whose principal values match within about 5% of the largest, by symmetry or by chance. Its values are their mean, and its place, neighbours and axis are those of one of them. Only the defect's own atoms, those with the most spin and the most strongly coupled are given, and none that lies nearly as close to the defect's image in the next cell. The values are for one frozen structure, whose spin can be gathered on fewer atoms than ESR finds. A real centre that hops or tunnels between like distortions shows their average, and one on another of the host's sites may differ.", "approximate_point_group": "C1", "shells": [{"nucleus": "¹⁷O", "count": 1, "role": "the one with the most spin in HSE06", "place_Å": "-1.56 -0.42 1.69", "neighbours": "2 Ti at 1.98 to 2.01 Å", "spin_on_each_atom": {"HSE06": 0.872, "DD-PBE0": 0.819, "r²SCAN": 0.814, "PBEsol": 0.647}, "spin_in_its_sphere_in_HSE06": {"s": 0.012, "p": 0.699}, "isotropic_a_MHz": {"HSE06": -45.0, "DD-PBE0": -35.1, "r²SCAN": -92.3, "PBEsol": -21.2}, "core's_part_of_a_in_HSE06_MHz": 111, "axial_b_MHz": {"HSE06": -127, "DD-PBE0": -120, "r²SCAN": -120, "PBEsol": -92.0}, "principal_values_in_HSE06_MHz": [-299, 83.0, 81.3], "axis_of_b_in_HSE06": "-0.22 0.72 -0.66", "quadrupole_coupling_eQVzz/h_MHz": {"HSE06": -14.4, "DD-PBE0": -13.4, "r²SCAN": -13.2, "PBEsol": -9.71}, "η_in_HSE06": 0.34}, {"nucleus": "¹⁷O", "count": 1, "place_Å": "-2.08 -2.46 2.94", "from_the_nearest_atom_with_the_most_spin_Å": 2.45, "neighbours": "3 Ti at 1.95 to 1.98 Å", "spin_on_each_atom": {"HSE06": 0.103, "DD-PBE0": 0.13, "r²SCAN": 0.129, "PBEsol": 0.164}, "spin_in_its_sphere_in_HSE06": {"s": 0.004, "p": 0.092}, "isotropic_a_MHz": {"HSE06": -23.1, "DD-PBE0": -21.0, "r²SCAN": -28.9, "PBEsol": -16.9}, "core's_part_of_a_in_HSE06_MHz": 15.1, "axial_b_MHz": {"HSE06": -17.7, "DD-PBE0": -21.6, "r²SCAN": -21.4, "PBEsol": -25.7}, "principal_values_in_HSE06_MHz": [-58.5, -5.56, -5.33], "axis_of_b_in_HSE06": "0.44 0.81 -0.37", "quadrupole_coupling_eQVzz/h_MHz": {"HSE06": 1.65, "DD-PBE0": 1.58, "r²SCAN": 1.48, "PBEsol": 1.59}, "η_in_HSE06": 0.73}, {"nucleus": "¹⁷O", "count": 1, "place_Å": "0.29 1.64 1.63", "from_the_nearest_atom_with_the_most_spin_Å": 2.77, "neighbours": "2 Ti at 1.75 to 1.86 Å", "spin_on_each_atom": {"HSE06": 0.022, "DD-PBE0": 0.027, "r²SCAN": 0.029, "PBEsol": 0.034}, "spin_in_its_sphere_in_HSE06": {"s": 0.001, "p": 0.021}, "isotropic_a_MHz": {"HSE06": -4.57, "DD-PBE0": -4.34, "r²SCAN": -6.15, "PBEsol": -3.74}, "core's_part_of_a_in_HSE06_MHz": 3.37, "axial_b_MHz": {"HSE06": -3.63, "DD-PBE0": -4.32, "r²SCAN": -4.52, "PBEsol": -5.21}, "principal_values_in_HSE06_MHz": [-11.8, -1.05, -0.83], "axis_of_b_in_HSE06": "0.54 0.49 0.69", "quadrupole_coupling_eQVzz/h_MHz": {"HSE06": -0.87, "DD-PBE0": -0.86, "r²SCAN": -0.83, "PBEsol": -0.85}, "η_in_HSE06": 0.39}, {"nucleus": "¹⁷O", "count": 1, "place_Å": "0.74 -0.73 2.96", "from_the_nearest_atom_with_the_most_spin_Å": 2.65, "neighbours": "3 Ti at 1.93 to 2.00 Å", "spin_on_each_atom": {"HSE06": 0.018, "DD-PBE0": 0.022, "r²SCAN": 0.024, "PBEsol": 0.035}, "spin_in_its_sphere_in_HSE06": {"s": 0.001, "p": 0.017}, "isotropic_a_MHz": {"HSE06": -4.82, "DD-PBE0": -4.55, "r²SCAN": -6.01, "PBEsol": -4.13}, "core's_part_of_a_in_HSE06_MHz": 2.72, "axial_b_MHz": {"HSE06": -3.47, "DD-PBE0": -4.15, "r²SCAN": -4.41, "PBEsol": -5.76}, "principal_values_in_HSE06_MHz": [-11.8, -1.52, -1.18], "axis_of_b_in_HSE06": "0.90 0.26 0.35", "quadrupole_coupling_eQVzz/h_MHz": {"HSE06": 2.11, "DD-PBE0": 1.83, "r²SCAN": 1.73, "PBEsol": 1.24}, "η_in_HSE06": 0.62}, {"nucleus": "¹⁷O", "count": 1, "place_Å": "-3.85 -0.68 0.02", "from_the_nearest_atom_with_the_most_spin_Å": 2.84, "neighbours": "3 Ti at 1.89 to 2.07 Å", "spin_on_each_atom": {"HSE06": 0.019, "DD-PBE0": 0.023, "r²SCAN": 0.024, "PBEsol": 0.03}, "spin_in_its_sphere_in_HSE06": {"s": 0.001, "p": 0.018}, "isotropic_a_MHz": {"HSE06": -3.67, "DD-PBE0": -3.15, "r²SCAN": -4.59, "PBEsol": -2.49}, "core's_part_of_a_in_HSE06_MHz": 2.94, "axial_b_MHz": {"HSE06": -3.69, "DD-PBE0": -4.1, "r²SCAN": -4.36, "PBEsol": -4.97}, "principal_values_in_HSE06_MHz": [-11.0, 0.08, -0.04], "axis_of_b_in_HSE06": "0.82 0.37 0.43", "quadrupole_coupling_eQVzz/h_MHz": {"HSE06": 1.72, "DD-PBE0": 1.55, "r²SCAN": 1.45, "PBEsol": 1.27}, "η_in_HSE06": 0.82}, {"nucleus": "⁴⁷Ti", "count": 1, "place_Å": "-0.56 0.78 2.90", "from_the_nearest_atom_with_the_most_spin_Å": 1.98, "neighbours": "6 O at 1.75 to 2.14 Å", "spin_on_each_atom": {"HSE06": -0.024, "DD-PBE0": -0.026, "r²SCAN": -0.029, "PBEsol": -0.026}, "spin_in_its_sphere_in_HSE06": {"s": -0.002, "p": -0.002, "d": -0.025}, "isotropic_a_MHz": {"HSE06": 4.4, "DD-PBE0": 3.76, "r²SCAN": 6.5, "PBEsol": 2.94}, "core's_part_of_a_in_HSE06_MHz": -1.46, "axial_b_MHz": {"HSE06": 0.23, "DD-PBE0": 0.2, "r²SCAN": 0.26, "PBEsol": 0.17}, "principal_values_in_HSE06_MHz": [4.85, 4.37, 3.98], "quadrupole_coupling_eQVzz/h_MHz": {"HSE06": 24.1, "DD-PBE0": 24.7, "r²SCAN": 24.2, "PBEsol": 26.6}, "η_in_HSE06": 0.84}, {"nucleus": "⁴⁷Ti", "count": 1, "place_Å": "-3.10 -1.69 1.43", "from_the_nearest_atom_with_the_most_spin_Å": 2.01, "neighbours": "6 O at 1.88 to 2.01 Å", "spin_on_each_atom": {"HSE06": -0.029, "DD-PBE0": -0.03, "r²SCAN": -0.032, "PBEsol": -0.029}, "spin_in_its_sphere_in_HSE06": {"s": -0.002, "p": -0.003, "d": -0.029}, "isotropic_a_MHz": {"HSE06": 3.68, "DD-PBE0": 3.22, "r²SCAN": 5.49, "PBEsol": 2.64}, "core's_part_of_a_in_HSE06_MHz": -1.6, "axial_b_MHz": {"HSE06": -0.2, "DD-PBE0": -0.19, "r²SCAN": -0.23, "PBEsol": -0.13}, "principal_values_in_HSE06_MHz": [4.04, 3.72, 3.29], "quadrupole_coupling_eQVzz/h_MHz": {"HSE06": 17.1, "DD-PBE0": 17.4, "r²SCAN": 17.5, "PBEsol": 18.1}, "η_in_HSE06": 0.48}, {"nucleus": "⁴⁷Ti", "count": 1, "place_Å": "-2.90 -1.49 4.43", "from_the_nearest_atom_with_the_most_spin_Å": 3.23, "neighbours": "6 O at 1.84 to 2.15 Å", "spin_on_each_atom": {"HSE06": -0.001, "DD-PBE0": -0.001, "r²SCAN": -0.001, "PBEsol": -0.001}, "spin_in_its_sphere_in_HSE06": {"d": -0.001}, "isotropic_a_MHz": {"HSE06": 0.67, "DD-PBE0": 0.78, "r²SCAN": 1.0, "PBEsol": 0.99}, "core's_part_of_a_in_HSE06_MHz": -0.06, "axial_b_MHz": {"HSE06": -0.13, "DD-PBE0": -0.14, "r²SCAN": -0.14, "PBEsol": -0.13}, "principal_values_in_HSE06_MHz": [0.88, 0.72, 0.4], "axis_of_b_in_HSE06": "-0.40 -0.41 0.82", "quadrupole_coupling_eQVzz/h_MHz": {"HSE06": -13.9, "DD-PBE0": -13.2, "r²SCAN": -13.4, "PBEsol": -11.5}, "η_in_HSE06": 0.41}], "agreement_between_methods": {"about": "Each is against HSE06. The overlap is 1 − Σ|s − s′|/Σ(|s| + |s′|) over all atoms, and is 1 where their spins are the same. The counts and the mean are over the shells above that have a principal value of 5 MHz or more in HSE06, and the mean is of the changes' sizes, in the principal value whose axis lies nearest to that of HSE06's largest.", "DD-PBE0": {"overlap_of_the_atoms'_spins": 0.95, "shells_with_the_same_sign_of_a": "5 of 5", "same_strongest_shell": true, "mean_change_in_the_largest_principal_value_percent": 8}, "r²SCAN": {"overlap_of_the_atoms'_spins": 0.94, "shells_with_the_same_sign_of_a": "5 of 5", "same_strongest_shell": true, "mean_change_in_the_largest_principal_value_percent": 22}, "PBEsol": {"overlap_of_the_atoms'_spins": 0.79, "shells_with_the_same_sign_of_a": "5 of 5", "same_strongest_shell": true, "mean_change_in_the_largest_principal_value_percent": 23}}, "host_crystal": {"space_group": "P4_2/mnm", "primitive_cell_Å": ["0.0000 0.0000 2.9532", "4.5962 0.0000 0.0000", "0.0000 4.5962 0.0000"], "supercell_matrix": [[3, 0, 2], [-3, 2, 0], [-3, 0, 2]], "nearest_image_Å": 12.8}, "run_times": ["a rough start in PBEsol or PBEsol+U, an HSE06 relaxation, and the couplings in HSE06 and then in the three other methods, in VASP (142 atoms): 7,945 s on 16 vCPUs (AMD EPYC)."]}